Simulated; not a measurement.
{"formula": "BaZn2O3", "space_group": "Immm", "property": "point defect", "of": {"defect": "O vacancy", "site": ["O", "4j", 0.5, 0, 0.2146]}, "method": {"name": "HSE06 supercell at one k-point, with the atoms held where r²SCAN left them after a search in PBEsol, and corrected for its size", "program": "VASP 6.6.1, with our DFT code for the band gap and the permittivities, and pydefect 0.10.1 for the correction", "known_error": "Seven anion vacancies' levels were 0.5 eV from measured ones on average."}, "notes": ["The remaining notes are on the crystal's structure and ground state.", "The gap of an oxide of Zn, Cd, In or tetravalent Sn in r²SCAN is often half the real one."], "caution": "Some of these results are doubtful; see the notes after them.", "structure": {"cell": {"a": 3.531, "b": 4.31, "c": 10.47}, "sites": [["Ba", "2a", 0, 0, 0], ["Zn", "4i", 0, 0, 0.3111], ["O", "2c", 0.5, 0.5, 0], ["O", "4j", 0.5, 0, 0.2146]], "relaxed_in": "r²SCAN", "starting_structure": "a calculated one from the Alexandria database"}, "values": {"host_band_gap_eV": 3.15, "stable_charges": [2, 0], "further_charges_may_be_stable": true, "transition_levels": [{"charges": "+2/0", "above_valence_band_eV": 2.39, "below_conduction_band_eV": 0.76}]}, "ground_state": {"method": "r²SCAN", "program": "our DFT code", "energy_above_hull_meV_per_atom": 23, "magnetic_order": "none"}, "notes_on_the_results": {"notes": ["Charges from +2 to 0 were calculated, in a supercell of 54 atoms whose images lie 9.9 Å apart. There, at one mean-value k-point, away from Γ, VASP relaxed eight defect structures with PBEsol, and then, with r²SCAN, the best at each charge that the defect held. A relaxation stops, often at its first step in the second functional, once it is predicted to gain under 4 meV more in the first or 8 meV in the second, and that gain is counted. One that runs out of steps may have up to 50 meV left. The size correction (after Kumagai and Oba) uses a static permittivity of 16 to 39 by axis. Of two sites it is on the one that is lowest at a charge of +2, by 0.87 eV in PBEsol. Its other charges were started only there, and on another site its levels may differ.", "VASP then ran HSE06 on three of the defect's structures and on the perfect cell, with the atoms held. Those are the states that were stable in r²SCAN or might become so, and the hybrid hasn't tested any other charge. The valence-band top is the perfect cell's highest level, moved by r²SCAN's step from its k-point to the true top, and the gap of 3.2 eV is HSE06's by our DFT code.", "As the Fermi level rises through the gap, the defect's charge goes from +2 to 0. (+2/0) lies 2.39 eV above the valence-band top and 0.76 eV below the conduction-band bottom. It takes more than one electron at once (negative U), and there the charge +1 lies 0.15 eV higher. No negative state was found to be stable in the gap.", "Counting from the valence-band top, the study from r²SCAN's energies, in the same gap, has (+2/0) at 2.41 eV.", "At a charge of +2, its 4 nearest Zn (at first 2.03 to 2.17 Å away) move about 0.2 Å outwards. At a charge of 0, its 4 nearest Zn (at first 2.03 to 2.17 Å away) move by up to 0.2 Å inwards.", "No run was made at a negative charge, since the search stops where PBEsol shows no level of the defect's own for more electrons, so such a state isn't ruled out.", "HSE06 often makes so wide a gap too narrow, by a few tenths of an eV or, in the widest, by over 2 eV, so levels may lie further from one edge or both than is given, and one just inside the true gap may be missed."]}, "run_times": {"this_property": ["Our DFT code, r²SCAN single point (6 atoms, 128 k-points): 3 s on 4 vCPUs (AMD EPYC 9R14).", "Our DFT code, HSE06 single point (6 atoms, 128 k-points): 16 s on 16 vCPUs (AMD EPYC).", "Our DFT code, r²SCAN single point with band energies (6 atoms, 243 k-points, bands at 4 k-points): 7 s on 4 vCPUs (Intel Xeon).", "Our DFT code, r²SCAN DFPT Γ-point phonons, permittivity and Born charges with their ground state (6 atoms, 200 k-points, further k-points of its own for the field's response): 15 s on 16 vCPUs (AMD EPYC).", "pydefect, finite-size charge corrections, 9 runs: 2 to 3 s each on 4 vCPUs, summing to 22 s.", "Its runs, timed or not, include those on the perfect crystal, and the semilocal search for the defect's structures."]}}